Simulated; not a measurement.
{"material": "amorphous Si₃N₄", "defect": "interstitial Fe", "method": "These results are calculated by density functional theory, in the hybrid HSE06 unless a key names another functional. The film is modelled by 6 periodic cells, with no surface, which were chosen from 32 for a low energy, a wide gap and few dangling bonds. First learned NEP potentials quenched them from the melt at about 20 K/ps and a chosen density, with springs against gas molecules, and the learned PET-MAD-S 1.6 annealed those. r²SCAN then aged each by keeping whichever of over 100 local disturbances lowered it, and r²SCAN+rVV10 relaxed it to zero stress. Plain r²SCAN then relaxed its atoms once more. Each site is a random hollow of a cell. The film only relaxes about the defect, and isn't melted or annealed with it, so an impurity that was there during growth may be bonded otherwise. The search can move the defect by a bond or more, and to another place at each charge. Our plane-wave PAW DFT code relaxed each charge at fixed volume and spin, first in r²SCAN (500 eV) from distorted starts and from the neighbouring charges' structures, and then in HSE06 (450 eV) from the best of those, at Γ. Spin–orbit coupling and zero-point motion are left out. Charged cells have Kumagai and Oba's correction, and vertical levels that of Gake et al., both in our own code, with the film's dielectric constants from perturbation theory in r²SCAN, at Γ in one to three of its cells.", "known_error": "In our tests, mostly on vacancies, H and main-group guests in oxides and nitrides, a site's thermodynamic level in HSE06 moved by 0.05 eV in VASP at the same structures (root mean square), by 0.2 in a cell four times as large, and by 0.2 with 60% more starts, which moved a mean of six sites by 0.1. Most hardly moved, and a few by 1 eV or more. Those starts moved HSE06's vertical levels by 0.4 eV, and formation energies in both HSE06 and r²SCAN by 0.2, apart from two sites in Si₃N₄. Where we compared them, HSE06's gaps of such cells lay from about 1.5 eV under measured ones (SiO₂ and AlN) to about 1 over (Nb₂O₅), so whether a level near an edge is in a real film's gap isn't settled.", "check_against_measurements": "We found no measured level of an identified defect in an amorphous nitride. In HSE06, eleven vertical levels in amorphous oxides were 0.9 eV from measured absorption, photoemission and detrapping energies (root mean square), which misses our bar of 0.6, though an absorption also has the attraction that these leave out. The error in a change was 1.2 eV, against 2.1 for predicting none. HSE06's thermodynamic levels in two silicate glasses failed against redox potentials in melts: under 80% of pairs were in order, and changes were worse than predicting none. A melt compensates each charge and these cells don't, and the errors follow the defect's charge, by about 1 eV for each unit.", "definitions": "A level is the Fermi level at which two relaxed charges are equal in energy, whatever barrier lies between them. A vertical level keeps the atoms of its first charge, and has no attraction between electron and hole. Each method's edges are its own highest filled and lowest empty levels of the same cell with nothing added. They can be tail states, and they and the film's own traps can lie on the miscoordinated atoms that a fast quench leaves. U is the level at which a charge gains an electron less that at which it loses one. It is given only at sites where every carrier is on or beside the defect, and the spin on the Fe changes in both steps with no bond between anions made or broken, so its mean needn't be the difference of the mean levels. A carrier counts as spread if under about half of it lies in a sphere of 15 atoms' volume. So small a cell can't hold a shallow, hydrogen-like state. A state with no unpaired electron is spin-restricted. Each method has its own state of each charge, which is the lowest that it found, except that one with a spread carrier has to be 0.7 eV lower to count, and one with a carrier trapped elsewhere 0.5 eV. Charges that weren't tried can be lower, as the film itself can trap further carriers. A bond is any contact within 0.45 Å of the covalent radii's sum that no third atom bridges at over 80°. Formation energies have the Fermi level at the method's own valence edge, and exchange atoms with bcc Fe. They leave out what the glass itself gained, where undoing the defect shows a gain. If the Fe held all the change, its formal valence would be the charge. An atom's spin or share is that in its Voronoi cell.", "charges_tried": ["+3", "+2", "+1", "0"], "charges_left_out_as_too_large_for_the_cell": ["+4"], "site": "4 of 6", "place_angstrom": [4.66, 10.18, 10.47], "the_host_cells_atoms_by_number_of_bonds_in_r2scan": {"N": {"2": 3, "3": 56, "4": 5}, "Si": {"4": 46, "5": 2}}, "structure_before_relaxing_made_from_the_r2scan_host": {"lattice_angstrom": [[10.895, -0.11, -0.23], [-0.111, 10.593, 0.037], [-0.231, 0.037, 10.568]], "positions_angstrom": {"N1": [8.18, 4.23, 0.93], "N2": [6.52, 0.1, 9.46], "N3": [7.82, 9.2, 4.79], "N4": [3.16, 2.53, 0.58], "N5": [0.16, 4.86, 8.09], "N6": [5.73, 0.32, 6.84], "N7": [5.23, 3.56, 2.25], "N8": [5.9, 0.13, 4.06], "N9": [1.57, 10.33, 7.78], "N10": [7.11, 6.58, 0.59], "N11": [5.29, 4.15, 7.15], "N12": [2.09, 9.65, 10.44], "N13": [7.27, 9.54, 2.02], "N14": [4.32, 7.58, 6.56], "N15": [3.23, 3.65, 5.17], "N16": [2.48, 4.24, 2.72], "N17": [7.47, 2.34, 8.16], "N18": [1.25, 0.19, 2.22], "N19": [9.86, 2.35, 6.88], "N20": [9.54, 6.27, 9.98], "N21": [8.59, 1.46, 0.4], "N22": [4.88, 6.47, 9.06], "N23": [1.02, 7.09, 6.51], "N24": [9.58, 3.28, 4.01], "N25": [4.81, 5.26, 4.49], "N26": [6.9, 1.74, 2.34], "N27": [1.92, 1.7, 6.45], "N28": [6.91, 8.38, 7.76], "N29": [8.71, 10.39, 7.96], "N30": [4.51, 9.2, 8.72], "N31": [4.66, 8.19, 0.63], "N32": [4.71, 6.1, 1.79], "N33": [8.92, 7.16, 2.11], "N34": [7.29, 5.13, 8.63], "N35": [2.18, 9.92, 4.8], "N36": [9.76, 3.53, 9.56], "N37": [10.87, 2.75, 1.55], "N38": [7.17, 5.26, 3.31], "N39": [8.37, 8.78, 10.25], "N40": [5.85, 2.62, 10.38], "N41": [7.79, 4.11, 5.99], "N42": [1.22, 1.8, 4.05], "N43": [1.27, 2.48, 8.97], "N44": [5.33, 8.03, 3.6], "N45": [9.33, 7.93, 6.5], "N46": [3.6, 4.05, 9.38], "N47": [-0.28, 8.82, 8.97], "N48": [2.66, 8.55, 2.48], "N49": [1.31, 4.8, 0.21], "N50": [10.42, 10.21, 5.78], "N51": [2.99, 6.85, 4.39], "N52": [9.47, 0.51, 3.03], "N53": [5.72, 2.46, 4.88], "N54": [2.82, 5.52, 7.28], "N55": [0.02, 5.5, 2.73], "N56": [2.38, 7.81, 8.79], "N57": [3.78, 1.49, 3.0], "N58": [8.13, 1.24, 5.53], "N59": [3.88, 1.31, 8.79], "N60": [9.49, 5.95, 4.81], "N61": [0.95, 4.51, 5.32], "N62": [0.29, 7.95, 4.06], "N63": [0.25, 8.2, 1.18], "N64": [6.75, 6.78, 5.57], "Si65": [7.53, 9.54, 8.91], "Si66": [2.08, 3.61, 10.06], "Si67": [6.29, 0.96, 5.51], "Si68": [5.5, 5.11, 2.94], "Si69": [5.27, 7.87, 7.98], "Si70": [10.62, 7.15, 2.35], "Si71": [8.03, 5.71, 1.96], "Si72": [4.94, 7.01, 5.02], "Si73": [5.34, 6.65, 0.23], "Si74": [1.35, 0.1, 6.06], "Si75": [7.65, 8.09, 6.18], "Si76": [7.79, 5.53, 4.99], "Si77": [4.2, 5.05, 8.19], "Si78": [5.13, 0.16, 8.33], "Si79": [10.46, 7.28, 5.35], "Si80": [6.63, 3.06, 1.33], "Si81": [-0.21, 3.17, 8.38], "Si82": [4.85, 3.74, 5.55], "Si83": [8.1, 0.59, 1.91], "Si84": [1.75, 2.88, 5.28], "Si85": [2.38, 0.58, 3.5], "Si86": [2.02, 8.28, 4.08], "Si87": [7.11, 1.65, 9.69], "Si88": [3.44, 8.7, 9.91], "Si89": [10.62, 5.05, 9.49], "Si90": [6.99, 3.97, 7.55], "Si91": [8.9, 2.9, 5.45], "Si92": [9.89, 9.35, 7.28], "Si93": [9.53, 2.9, 0.5], "Si94": [7.93, 5.56, 10.0], "Si95": [7.91, 8.21, 1.15], "Si96": [9.12, -0.08, 4.68], "Si97": [0.98, 4.37, 1.87], "Si98": [1.35, 9.15, 8.96], "Si99": [4.19, 7.75, 2.26], "Si100": [2.68, 7.22, 7.19], "Si101": [3.54, 2.98, 2.14], "Si102": [11.0, 1.32, 2.58], "Si103": [2.93, 5.1, 4.26], "Si104": [5.48, 1.63, 3.37], "Si105": [6.51, 9.3, 3.63], "Si106": [1.56, 9.36, 1.39], "Si107": [1.18, 5.39, 6.84], "Si108": [2.27, 1.35, 8.1], "Si109": [10.42, 4.69, 4.07], "Si110": [8.53, 1.32, 7.27], "Si111": [9.9, 7.98, 10.1], "Si112": [4.21, 2.55, 9.93], "Fe113": [4.66, 10.18, 10.47]}}, "gap_in_hse06_ev": 4.14, "gap_in_r2scan_ev": 3.26, "levels": [{"charges": "+3/+2", "above_valence_edge_in_hse06_ev": -0.95, "below_conduction_edge_in_hse06_ev": 5.09, "above_valence_edge_in_r2scan_ev": -1.05, "notes_on_hse06": ["Here it lies below the valence edge, so charge +3 is at best metastable."]}, {"charges": "+2/+1", "above_valence_edge_in_hse06_ev": 1.37, "below_conduction_edge_in_hse06_ev": 2.77, "above_valence_edge_in_r2scan_ev": 0.58}, {"charges": "+1/0", "above_valence_edge_in_hse06_ev": 2.65, "below_conduction_edge_in_hse06_ev": 1.49, "above_valence_edge_in_r2scan_ev": 1.88}], "vertical_levels": [{"from_charge": "+3", "to_charge": "+2", "above_valence_edge_in_hse06_ev": 0.06, "below_conduction_edge_in_hse06_ev": 4.08}, {"from_charge": "+2", "to_charge": "+1", "above_valence_edge_in_hse06_ev": 2.22, "below_conduction_edge_in_hse06_ev": 1.92}, {"from_charge": "+1", "to_charge": "+2", "above_valence_edge_in_hse06_ev": 0.3, "below_conduction_edge_in_hse06_ev": 3.83}, {"from_charge": "0", "to_charge": "+1", "above_valence_edge_in_hse06_ev": 1.74, "below_conduction_edge_in_hse06_ev": 2.4}], "u_by_charge_in_hse06_ev": {"+2": 2.32, "+1": 1.28}, "states_in_hse06": [{"charge": "+3", "unpaired_electrons": 3, "carriers": "on or beside the defect", "formation_energy_in_r2scan_ev": 1.21, "correction_included_in_hse06_ev": 2.43, "bonds_of_the_added_Fe": "N at 1.88, N at 1.92, N at 2.01, N at 2.11 Å", "atoms_with_most_spin": [{"atom": "Fe113", "spin": 3.07}, {"atom": "N30", "spin": -0.1, "from_the_added_atom_angstrom": 2.0, "bonds": "Si at 1.74, Si at 1.78, Si at 1.84, Fe at 2.01 Å"}], "other_minima": [{"uncorrected_energy_over_this_in_hse06_ev": -0.4, "unpaired_electrons": 5, "carriers": "some trapped elsewhere in the film"}, {"uncorrected_energy_over_this_in_hse06_ev": 0.11, "unpaired_electrons": 1, "carriers": "some trapped elsewhere in the film"}], "unpaired_electrons_tried_in_either_method": [1, 3, 5], "starts": {"HSE06": 3, "r²SCAN": 21}, "largest_force_ev_per_angstrom": 0.038, "relaxed_positions_of_atoms_that_moved_over_0.15_angstrom": {"N13": [7.11, 9.54, 1.87], "N30": [4.68, 9.2, 9.05], "N51": [2.94, 6.86, 4.12], "Si72": [5.18, 6.98, 5.14], "Si88": [3.33, 8.55, 9.94], "Si99": [3.99, 7.55, 2.63], "Fe113": [5.54, 9.62, 10.81]}}, {"charge": "+2", "unpaired_electrons": 4, "carriers": "on or beside the defect", "lowest_of_the_charges_tried_at_fermi_levels": "below 1.37 eV", "formation_energy_in_r2scan_ev": 0.16, "correction_included_in_hse06_ev": 1.26, "bonds_of_the_added_Fe": "N at 1.99, N at 2.00, N at 2.10, N at 2.40 Å", "atoms_with_most_spin": [{"atom": "Fe113", "spin": 3.65}], "other_minima": [{"uncorrected_energy_over_this_in_hse06_ev": 0.49, "unpaired_electrons": 2}], "unpaired_electrons_tried_in_either_method": [0, 2, 4], "starts": {"HSE06": 2, "r²SCAN": 22}, "largest_force_ev_per_angstrom": 0.023, "relaxed_positions_of_atoms_that_moved_over_0.15_angstrom": {"N30": [4.6, 9.18, 8.9], "N51": [3.02, 6.87, 4.2], "Si88": [3.36, 8.57, 9.91], "Si99": [4.05, 7.6, 2.48], "Fe113": [5.5, 9.79, 11.04]}}, {"charge": "+1", "unpaired_electrons": 3, "carriers": "on or beside the defect", "lowest_of_the_charges_tried_at_fermi_levels": "above 1.37 eV and below 2.65 eV", "formation_energy_in_r2scan_ev": 0.74, "correction_included_in_hse06_ev": 0.42, "bonds_of_the_added_Fe": "N at 1.96, N at 2.06, N at 2.07, Si at 2.42 Å", "atoms_with_most_spin": [{"atom": "Fe113", "spin": 3.04}, {"atom": "Si95", "spin": -0.11, "from_the_added_atom_angstrom": 2.4, "bonds": "N at 1.71, N at 1.76, N at 1.80, N at 1.91, Fe at 2.42 Å"}], "other_minima": [{"uncorrected_energy_over_this_in_hse06_ev": 0.58, "unpaired_electrons": 1}], "unpaired_electrons_tried_in_either_method": [1, 3, 5], "starts": {"HSE06": 2, "r²SCAN": 15}, "largest_force_ev_per_angstrom": 0.023, "relaxed_positions_of_atoms_that_moved_over_0.15_angstrom": {"N51": [3.02, 6.87, 4.23], "Si99": [4.08, 7.63, 2.42], "Fe113": [5.66, 9.57, 11.1]}}, {"charge": "0", "unpaired_electrons": 2, "carriers": "on or beside the defect", "lowest_of_the_charges_tried_at_fermi_levels": "above 2.65 eV", "formation_energy_in_r2scan_ev": 2.61, "bonds_of_the_added_Fe": "N at 1.98, N at 2.08, N at 2.09, Si at 2.22 Å", "atoms_with_most_spin": [{"atom": "Fe113", "spin": 2.45}, {"atom": "Si95", "spin": -0.25, "from_the_added_atom_angstrom": 2.2, "bonds": "N at 1.72, N at 1.82, N at 1.82, N at 2.05, Fe at 2.22 Å"}], "other_minima": [{"uncorrected_energy_over_this_in_hse06_ev": -0.32, "unpaired_electrons": 4, "carriers": "some trapped elsewhere in the film"}, {"uncorrected_energy_over_this_in_hse06_ev": -0.32, "unpaired_electrons": 2, "carriers": "some trapped elsewhere in the film"}, {"uncorrected_energy_over_this_in_hse06_ev": 0.46, "unpaired_electrons": 0}], "unpaired_electrons_tried_in_either_method": [0, 2, 4], "starts": {"HSE06": 4, "r²SCAN": 15}, "largest_force_ev_per_angstrom": 0.032, "relaxed_positions_of_atoms_that_moved_over_0.15_angstrom": {"N10": [7.1, 6.35, 0.52], "N13": [7.33, 9.67, 2.09], "N31": [4.49, 8.1, 0.64], "Si95": [7.73, 8.23, 1.04], "Fe113": [5.71, 9.49, 11.12]}}]}